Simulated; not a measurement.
{"formula": "Y2Pt6GaB", "space_group": "R-3m", "property": "optical response and colour of a metal", "method": {"name": "r²SCAN", "program": "our DFT code", "known_error": "In our tests on 21 metals, its reflectance near 633 nm missed the measured one by 4 percentage points in the median, but by 19 to 28 in copper, TiN and AuAl₂, and in an earlier test by 38 in VN."}, "notes": ["The spectrum is that of independent particles, without local fields or spin–orbit coupling. The free electrons' damping isn't calculated, but taken as 0.1 eV. The transitions between bands are smeared by 0.1 eV, and their lifetimes, which would smooth peaks and dips, are left out.", "A reflectance is a flat surface's at normal incidence, and the colour is that of its mirror reflection in daylight. They and ε are means over polarisations. The film is free-standing and has that mean ε, and the sunlight is AM1.5G. The sphere is far smaller than the wavelength, and a value for a range is a mean over photon energy. The dip is the lowest clear local minimum from 390 to 750 nm, and its place is only rough.", "The lowest plasmon is taken as the first energy at which ε₁ rises through zero with an ε₂ under 2, or under 5 if that zero is sharp."], "structure": {"cell": {"a": 5.608, "c": 19.278}, "sites": [["Y", "6c", 0, 0, 0.2897], ["Pt", "18h", 0.1622, 0.8378, 0.1011], ["Ga", "3a", 0, 0, 0], ["B", "3b", 0, 0, 0.5]], "relaxed_in": "r²SCAN", "starting_structure": "a calculated one from the Alexandria database"}, "values": {"unscreened_plasma_energy_of_free_electrons_eV": 3.03, "least_unscreened_plasma_energy_over_polarisations_eV": 2.79, "polarisation_of_plasmon_and_onset": "along c", "lowest_plasmon_eV": null, "interband_onset_eV": null, "reflectance_percent": {"450 nm": 56, "550 nm": 54, "633 nm": 53, "650 nm": 52}, "permittivity_at_633_nm": {"ε1": 3.6, "ε2": 24}, "dip_in_reflectance": {"wavelength_nm": 690, "reflectance_percent": 51}, "interband_ε2": {"0.5 eV": 35, "0.75 eV": 35, "1 eV": 34, "1.25 eV": 33, "1.5 eV": 29, "2 eV": 23, "3 eV": 11, "5 eV": 6.6}, "colour_CIELAB": {"L*": 79, "a*": -2, "b*": -1, "C*": 2}, "sunlight_absorbed_by_an_opaque_piece_percent": 44, "daylight_through_a_10_nm_film_percent": 20, "width_of_hyperbolic_range_eV": 0.0, "absorption_of_a_small_sphere_in_water_um2_per_um3": {"400 to 700 nm": 15, "700 to 1350 nm": 4.7}, "mean_interband_ε2_from_800_to_2500_nm": 33}, "ground_state": {"method": "r²SCAN", "program": "our DFT code", "energy_above_hull_meV_per_atom": 27, "magnetic_order": "none"}, "repeats": [{"of": "a metal's optical spectrum", "report": ["Where the record gives no value, any figure that this repeat has for it isn't a value either.", "Optical spectrum by independent particles, in VASP with r²SCAN, on the structure that r²SCAN relaxed in our DFT code, without local fields or spin–orbit coupling. It takes from our DFT code what the highest bands add to ε₁. The free electrons' damping isn't calculated, but taken as 0.1 eV. VASP smears the transitions by 0.25 eV, against 0.1 in our DFT code, so more of the lowest ones' absorption can show at 0.5 eV.", "The free electrons' plasma energy is 3.11 eV (2.8 across c and 3.6 along c). The plasmon is given for light polarised along c, where the crystal conducts best. That polarisation's ε₁ first rises through zero at 0.65 eV, but with an ε₂ of 42 that is too damped to count as a plasmon. That polarisation has no plasmon up to 24 eV.", "The transitions between bands give a mean ε₂ of 34 at 0.5 eV, 34 at 1 eV, 23 at 2 eV, 12 at 3 eV and 6.8 at 5 eV. For light polarised along c, their ε₂ is already over 1 at 0.3 eV, the lowest energy that is looked at, so no onset is given.", "At 633 nm (1.96 eV) the mean ε is 3.2 + 23i, which carries no surface plasmon at this wavelength, so that the quality −ε₁/ε₂ counts as 0, and a flat surface reflects 53%, as a mean over polarisations. By axis, ε is 1.2 + 28i across c and 7.3 + 14i along c. By axis it reflects 58% across c and 42% along c, a contrast of 16 points.", "It reflects 55% at 450 nm, 55% at 550 nm and 53% at 650 nm, with a dip to 53% at 670 nm. In daylight that is a lightness L* of 79, with a* = −2 (red is positive and green negative) and b* = 0 (yellow is positive and blue negative), for a chroma of 2.", "An opaque piece absorbs 44% of sunlight (AM1.5G), and a free film 10 nm thick, with its ε averaged over directions, would pass 20% of daylight.", "A sphere of it in water, far smaller than the wavelength, has a cross-section for absorption, in μm² for each μm³, of 15 from 400 to 700 nm and 4.7 from 700 to 1350 nm, as means over photon energy. It has no strong, clear peak between 0.5 and 5 eV, but rises to 59 by 5 eV. The sphere's plasmon needs ε₁ near −3.5 and a small ε₂.", "From 800 to 2500 nm the transitions between bands give a mean ε₂ of 32. Within that range their ε₂ is 34 at 0.5 eV, 34 at 0.75 eV, 34 at 1 eV, 31 at 1.25 eV and 28 at 1.5 eV.", "From 4.71 eV to 6.64 eV, ε₁ is negative for one polarisation and positive for another, and that is the widest of several such stretches. But to count as hyperbolic it has to be larger in size than ε₂ in both, and no such range is 0.05 eV wide. Within that stretch it comes nearest at 6.14 eV, where ε is 0.88 + 7.4i across c and −0.74 + 6.1i along c.", "These values are from the mean of the spectra on several k-meshes, whose plasma energies are 3.1, 3.1 and 3.1 eV."]}], "notes_on_the_results": {"notes": ["The free electrons' plasma energy is 3.03 eV (2.8 across c and 3.4 along c). The plasmon is given for light polarised along c, where the crystal conducts best. That polarisation's ε₁ first rises through zero at 0.69 eV, but with an ε₂ of 46 that is too damped to count as a plasmon. That polarisation has no plasmon up to 24 eV.", "For light polarised along c, the ε₂ of the transitions between bands is already over 1 at 0.3 eV, the lowest energy that is looked at, so no onset is given.", "At 633 nm, by axis, ε is 1.2 + 28i across c and 8.5 + 14i along c. Depending on the polarisation, it reflects 59% across c and 42% along c, a contrast of 17 points.", "The absorption of a small sphere of it in water has no strong, clear peak between 0.5 and 5 eV, but rises to 59 μm² per μm³ by 5 eV. The sphere's plasmon needs ε₁ near −3.5 and a small ε₂.", "From 4.74 eV to 5.66 eV, ε₁ is negative for one polarisation and positive for another, and that is the widest of several such stretches. But to count as hyperbolic it has to be larger in size than ε₂ in both, and no such range is 0.05 eV wide. Within that stretch it comes nearest at 5.28 eV, where ε is 1.4 + 6.7i across c and −1.2 + 7.1i along c."]}, "run_times": {"this_property": ["Our DFT code, r²SCAN single point with independent-particle optics (10 atoms, 432 k-points, 166 bands, k·p interpolation between the k-points): 3.8 min on 4 vCPUs (Intel Xeon)."]}}